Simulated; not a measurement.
{"formula": "Ca2AlOsO6", "space_group": "P2_1/c", "property": "band gap", "method": {"name": "HSE06, without phonons or spin–orbit coupling", "program": "dft", "known_error": "In our one test on a magnet of a 4d or 5d metal HSE06's gap was about 2 eV wider than the measured one, and in 44 magnetic insulators of 3d metals it missed by 0.7 eV on average."}, "notes": ["Spin–orbit coupling, which is left out, may change this gap.", "Coordinates of k are in the reciprocal axes of the conventional cell.", "The remaining notes are on the crystal's structure and ground state.", "The magnetic orders were compared without spin–orbit coupling, which is strong on Os, and can change which is lowest.", "r²SCAN can choose the wrong magnetic order, or give one to a crystal that really has none."], "structure": {"cell": {"a": 5.316, "b": 5.381, "c": 9.225, "beta": 125.13}, "sites": [["Ca", "4e", 0.2414, 0.0407, 0.7494], ["Al", "2a", 0, 0, 0], ["Os", "2d", 0.5, 0, 0.5], ["O", "4e", 0.1675, 0.2137, 0.4623], ["O", "4e", 0.2493, 0.7067, 0.4621], ["O", "4e", 0.3183, 0.0156, 0.2457]], "relaxed_in": "r²SCAN", "starting_structure": "a guess, made by putting other elements into another crystal's structure, and relaxing or resizing it with learned potentials"}, "values": {"band_gap_eV": 2.11, "gap_type": "indirect", "valence_top_at": "zone-boundary point k = (0.5, 0.5, 0)", "conduction_bottom_at": "zone-boundary point k = (0, 0, 0.5)", "least_direct_gap_eV": 2.41, "least_direct_gap_at": "zone-boundary point k = (0, 0, 0.5)", "band_gap_with_spin_orbit_eV": null}, "ground_state": {"method": "r²SCAN", "program": "dft", "energy_above_hull_meV_per_atom": 0, "band_gap_eV": 0.89, "band_gap_with_spin_orbit_eV": 0.87, "magnetic_order": "antiferromagnetic"}, "notes_on_the_results": {"notes": ["HSE06 with spin–orbit coupling isn't set up here for magnets. The change that the coupling makes in r²SCAN would leave a gap of 2.09 eV, but what it does to this partly filled shell there needn't hold in HSE06."]}, "run_times": {"this_property": ["HSE06 single point with band energies (20 atoms, 36 k-points, bands at 8 k-points, spin-polarised): 67 s on 16 vCPUs (Intel Xeon)."]}}